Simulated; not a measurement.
{"formula": "PbLa2Br2", "space_group": "R-3m", "property": "refractive index and optical absorption", "method": {"name": "r²SCAN with spin–orbit coupling, by independent particles, with the shift that would give HSE06's gap without the coupling, and without excitons, local fields or phonons", "program": "dft", "known_error": "In our tests it missed 15 measured gaps of compounds of Tl, Pb or Bi by 0.4 eV on average, mostly too low, and eight refractive indices were 4% too high."}, "notes": ["Each transition is smeared by 0.1 eV, which limits how well an onset is placed.", "Local fields would lower the index and the absorption most for light polarised perpendicular to its layers. In our tests on four layered semiconductors, that index less the one within the layers was 0.2 to 0.6 too high, so a large birefringence may be half the real one, and a small one many times too small or of the wrong sign. r²SCAN misplaces the f levels of La, so the transitions from or to them are unreliable.", "In our tests on five halides of Tl or Pb, HSE06's gap with the coupling was 0.4 to 1.0 eV narrower than the measured one.", "The remaining notes are on the crystal's structure and ground state.", "The ground state's two gaps alone don't show whether spin–orbit coupling has inverted the bands.", "Without spin–orbit coupling, the gap in r²SCAN+rVV10 of a compound of Pb, Bi or Po can be far wider than the real one, as it is in PbTe and Bi₂Te₃.", "With spin–orbit coupling a gap in r²SCAN+rVV10 is usually too narrow, unless the bands are inverted, so it needn't be nearer the real one than the gap without."], "caution": "The crystal's structure or ground state is in some doubt; see the notes after the results.", "structure": {"cell": {"a": 4.571, "c": 29.759}, "sites": [["Pb", "3a", 0, 0, 0], ["La", "6c", 0, 0, 0.3953], ["Br", "6c", 0, 0, 0.2157]], "relaxed_in": "r²SCAN+rVV10", "starting_structure": "a calculated one from the Alexandria database"}, "values": {"refractive_index_at_long_wavelengths": 3.55, "electronic_permittivity": 12.6, "refractive_index_at_589_nm": 2.57, "refractive_index_at_589_nm_by_polarisation": {"across c": 2.24, "along c": 3.14}, "birefringence_at_long_wavelengths": 0.905, "birefringence_at_589_nm": 0.906, "abbe_number": null, "onset_of_direct_absorption_at_1_per_μm_eV": 0.72, "onset_above_band_gap_eV": 0.49, "onset_of_direct_absorption_at_10_per_μm_eV": 0.8, "direct_absorption_at_589_nm_per_μm": 24, "efficiency_of_an_ideal_solar_cell_0.5_μm_thick_by_direct_absorption_percent": 1.9}, "ground_state": {"method": "r²SCAN+rVV10", "program": "dft", "energy_above_hull_meV_per_atom": 19, "magnetic_order": "none"}, "notes_on_the_results": {"notes": ["Every transition is moved up by 0.14 eV, which without the coupling would make the least direct gap 0.83 eV, as in HSE06. The coupling narrows r²SCAN's least direct gap by 0.11 eV, to 0.58 eV, which the shift makes 0.72 eV. It narrows r²SCAN's band gap by 0.27 eV, and the same change turns the 0.50 eV in HSE06 into 0.23 eV.", "Some polarisation reaches 1 per μm at 0.72 eV, and at 0.99 eV all of them do, a spread of 0.28 eV. By axis, it is first reached at 0.72 eV across c and 0.99 eV along c.", "Up to 8 eV, the mean ε₂, smoothed by 0.1 eV, has peaks of 12 at 0.9 eV, 6.2 at 4.5 eV, 7.1 at 5.8 eV and 6.1 at 6.4 eV.", "Light of 589 nm lies above the direct gap, so the index there is the real part of a complex one, which we haven't tested and which can change fast with the wavelength. The mean index doesn't rise from 656 nm to 486, where it is 2.78 and 2.46, so it has no Abbe number.", "Sunlight (AM1.5G) offers 69.0 mA/cm² above the band gap of 0.23 eV, of which a film 500 nm thick on a mirror, with no reflection at its front, absorbs 59.7 by direct transitions. With only the radiative loss of a perfect absorber with that gap, a film's efficiency would be 1.9%.", "Without the coupling, by the same functional and shift, absorption would reach 1 per μm at 0.83 eV, which is 0.33 eV above its band gap of 0.50 eV; the spread between polarisations would be 0.52 eV; at 589 nm the absorption would be 22 per μm and the index 2.79; a film's efficiency would be 11.5%.", "The remaining notes are on the crystal's structure and ground state.", "Another structure of this formula, one from OQMD in space group P-3m1, lies 8 meV per atom below the crystal."]}, "run_times": {"this_property": ["r²SCAN single point, 2 runs (5 atoms): 5 s (50 k-points) and 13 s (256 k-points) on 4 vCPUs (Intel Xeon).", "r²SCAN single point with band energies, 2 runs (5 atoms, 196 k-points): 15 s (bands at 33 k-points) and 22 s (bands at 94 k-points) on 4 vCPUs (Intel Xeon).", "HSE06 single point with band energies (5 atoms, 100 k-points, bands at 2 k-points): 29 s on 16 vCPUs (Intel Xeon).", "r²SCAN+SOC single point with band energies (5 atoms, 100 k-points, with a search for the band edges over many further k-points): 9 s on 16 vCPUs (Intel Xeon).", "r²SCAN+SOC ground state and band symmetries (5 atoms, 6×6×6 k-mesh): 45 s on 16 vCPUs (Intel Xeon).", "r²SCAN+SOC single point with independent-particle optics (5 atoms, 196 k-points, 12,544-point k-mesh for the optics, 162 bands): 12 min on 16 vCPUs (Intel Xeon).", "r²SCAN single point with independent-particle optics (5 atoms, 196 k-points, 12,544-point k-mesh for the optics, 81 bands): 69 s on 16 vCPUs (Intel Xeon).", "r²SCAN single point with independent-particle optics (5 atoms, 242 k-points, 121-point k-mesh for the optics, 81 bands, k·p interpolation between the k-points): 29 s on 4 vCPUs (Intel Xeon).", "Together these used 4.1 vCPU-hours."]}}